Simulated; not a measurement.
{"formula": "CaEu3V4O12", "space_group": "Pm", "property": "electric field gradients and quadrupole couplings", "method": {"name": "r²SCAN+U (U = 1 eV on V)", "program": "dft", "known_error": "In our tests on 74 crystals, none a known magnet or with a U, 83 quadrupole couplings lay typically 10% from the measured ones, but small ones can be far off, and in four salts with nearly degenerate d orbitals Fe's Mössbauer splittings were mostly 1.6 to 3 times too large."}, "notes": ["The gradients are for atoms at rest. Vzz is the tensor's principal value of largest size. A coupling is the size of eQVzz/h, for the isotope's tabulated quadrupole moment Q (Stone, IAEA, INDC(NDS)-0833, 2021). A site's number counts its element's sites in the structure's order.", "Spin–orbit coupling is left out, which can move the gradients at and beside Eu. In our tests it moved some heavy elements' by next to nothing, and Bi's in Bi₂Se₃ by over half.", "The remaining notes are on the crystal's structure and ground state.", "r²SCAN can make the volume of a compound of divalent Eu 5% too small. It also binds trivalent Eu too weakly, by about 0.6 eV for each Eu atom beyond its usual error, in our test against measurement.", "r²SCAN+U can choose the wrong magnetic order, or give one to a crystal that really has none."], "caution": "Some of these results are doubtful; see the notes after them.", "structure": {"cell": {"a": 5.399, "b": 7.746, "c": 5.396, "beta": 90.28}, "sites": [["Ca", "1a", -0.0045, 0, -0.0043], ["Eu", "1a", 0.4897, 0, 0.4897], ["Eu", "1b", 0.4973, 0.5, 0.4338], ["Eu", "1b", 0.9887, 0.5, 0.9349], ["V", "2c", 0.4921, 0.2474, 0.9626], ["V", "2c", 0.993, 0.2475, 0.4625], ["O", "1a", 0.5603, 0, 0.954], ["O", "1a", 0.929, 0, 0.4391], ["O", "1b", 0.0559, 0.5, 0.4782], ["O", "1b", 0.4313, 0.5, 0.9682], ["O", "2c", 0.1956, 0.2143, 0.7403], ["O", "2c", 0.283, 0.2213, 0.2449], ["O", "2c", 0.7009, 0.2797, 0.6787], ["O", "2c", 0.7853, 0.2838, 0.1864]], "relaxed_in": "r²SCAN+U (U = 1 eV on V)", "starting_structure": "a guess, made by putting other elements into another crystal's structure, and relaxing or resizing it with learned potentials"}, "values": {"sites": {"Ca": {"Vzz_1e21_V_per_m2": -2.3, "asymmetry": 0.29, "isotope": "43Ca", "quadrupole_coupling_size_MHz": 2.27, "highest_NQR_line_MHz": 0.482}, "Eu1": {"Vzz_1e21_V_per_m2": null}, "Eu2": {"Vzz_1e21_V_per_m2": null}, "Eu3": {"Vzz_1e21_V_per_m2": null}, "V1": {"Vzz_1e21_V_per_m2": -4.51, "asymmetry": 0.41, "Vzz_axis": "towards a neighbouring O", "isotope": "51V", "quadrupole_coupling_size_MHz": 5.67, "highest_NQR_line_MHz": 1.19}, "V2": {"Vzz_1e21_V_per_m2": 3.58, "asymmetry": 0.36, "Vzz_axis": "towards a neighbouring O", "isotope": "51V", "quadrupole_coupling_size_MHz": 4.5, "highest_NQR_line_MHz": 0.952}, "O1": {"Vzz_1e21_V_per_m2": -3.41, "asymmetry": 0.93, "isotope": "17O", "quadrupole_coupling_size_MHz": 2.11, "highest_NQR_line_MHz": 0.564}, "O2": {"Vzz_1e21_V_per_m2": 4.28, "asymmetry": 0.34, "isotope": "17O", "quadrupole_coupling_size_MHz": 2.65, "highest_NQR_line_MHz": 0.778}, "O3": {"Vzz_1e21_V_per_m2": 3.95, "asymmetry": 0.48, "isotope": "17O", "quadrupole_coupling_size_MHz": 2.45, "highest_NQR_line_MHz": 0.704}, "O4": {"Vzz_1e21_V_per_m2": 3.2, "asymmetry": 0.69, "isotope": "17O", "quadrupole_coupling_size_MHz": 1.98, "highest_NQR_line_MHz": 0.551}, "O5": {"Vzz_1e21_V_per_m2": -2.03, "asymmetry": 0.93, "isotope": "17O", "quadrupole_coupling_size_MHz": 1.25, "highest_NQR_line_MHz": 0.336}, "O6": {"Vzz_1e21_V_per_m2": 2.62, "asymmetry": 0.32, "isotope": "17O", "quadrupole_coupling_size_MHz": 1.62, "highest_NQR_line_MHz": 0.477}, "O7": {"Vzz_1e21_V_per_m2": 2.72, "asymmetry": 0.78, "isotope": "17O", "quadrupole_coupling_size_MHz": 1.68, "highest_NQR_line_MHz": 0.461}, "O8": {"Vzz_1e21_V_per_m2": 2.18, "asymmetry": 0.72, "isotope": "17O", "quadrupole_coupling_size_MHz": 1.35, "highest_NQR_line_MHz": 0.373}}}, "ground_state": {"method": "r²SCAN+U", "program": "dft", "energy_above_hull_meV_per_atom": 0, "magnetic_order": "ferrimagnetic", "kind_of_order_is_decided_in_this_method": false}, "notes_on_the_results": {"notes": ["In 10²¹ V/m², Vzz comes out as −9.18 (asymmetry 0.47) at Eu1, −9.15 (asymmetry 0.59) at Eu2 and −12.0 (asymmetry 0.38) at Eu3. That isn't given as a value, since the f shell isn't half full, and this calculation can't be relied on for which of its orbitals are filled.", "By Löwdin's projections, V1's d orbitals hold 3.27 electrons, and dxy + dx²−y² − (dxz + dyz)/2 − dz² is −0.49, with z along the axis of Vzz; V2's d orbitals hold 3.22 electrons, and dxy + dx²−y² − (dxz + dyz)/2 − dz² is +0.48, with z along the axis of Vzz. These counts move charge from anions to cations, so they compare only between sites with like neighbours, and to about 0.03 electron. A positive imbalance makes Vzz more positive, but uneven p orbitals, which aren't counted, often outweigh it.", "At Ca, O1, O2, O3, O4, O5, O6, O7 and O8, a coarser mesh of k-points may change the gradient by up to a quarter, or by 0.04 × 10²¹ V/m² where it is small.", "The gradients are those of the magnetic state, whose order, uneven filling of the orbitals or slight distortion can give a site a gradient or an asymmetry that the structure's symmetry forbids. Where it makes a site's atoms differ, the largest is given. Vzz runs from −4.51 to −4.23 at V1, from +3.47 to +3.58 at V2 and from +2.51 to +2.62 at O6. An NQR line leaves out the hyperfine field of that order, which would split it.", "Where the asymmetry is near 1, Vzz's sign and axis say little.", "The remaining notes are on the crystal's structure and ground state.", "Its Eu has a moment of about 6 μB, which marks it as trivalent, or nearly so. The real trivalent ion has no moment in its ground state, since its orbital moment, which is left out here, cancels its spin. r²SCAN+U also puts its one empty majority-spin 4f level at or just above the Fermi level, which closes any real gap or makes it far too narrow.", "The magnetic order is undecided, since the lowest states are too close to rank with confidence.", "The electrons with a U may settle in several states, and this is the lowest that a search found in this cell.", "r²SCAN puts europium's filled 4f states too high, which often closes a gap, and then makes its magnetic order unreliable. In that functional the crystal's electrons nearly fill whole bands, so the real one may well be a semiconductor."]}, "run_times": {"this_property": ["r²SCAN+U single point with electric field gradients (20 atoms, 810 k-points, spin-polarised): 16 min on 16 vCPUs (AMD EPYC).", "r²SCAN+U single point with electric field gradients (20 atoms, 392 k-points, spin-polarised): 25 min on 32 vCPUs (Intel Xeon).", "r²SCAN+U single point (20 atoms, 392 k-points, spin-polarised): 15 min on 16 vCPUs (Intel Xeon).", "Together these used 22 vCPU-hours."]}}